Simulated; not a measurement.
{"title": "Sn in place of Ge, by its depth in Ge(001)-2×1, strained by −3.0% in its plane", "sort": "surface segregation", "process": "epitaxy on Ge from the vapour, or its doping, pretreatment or contamination", "equation": "Sn (deep) + Ge (shallow) → Sn (shallow) + Ge (deep)", "surface": "Ge(001)-2×1, strained by −3.0% in its plane: rows of dimers, four to a cell. It is clean.", "series": [{"series": "surface segregation, as the dopant changes (crystal: Ge; face: (001)-2×1; cover: none; strain: strained by −3.0% in its plane; in a cell of four dimers)", "what_changes": "the dopant", "here": "Sn"}, {"series": "surface segregation, as the strain changes (dopant: Sn; crystal: Ge; face: (001)-2×1; cover: none; in a cell of four dimers)", "what_changes": "the strain", "here": "strained by −3.0% in its plane"}, {"series": "surface segregation, as the crystal changes (dopant: Sn; face: (001)-2×1; cover: none; strain: strained by −3.0% in its plane)", "what_changes": "the crystal", "here": "Ge, in a cell of four dimers"}], "method": {"slab": "The slab has 14 atomic layers, and was built, before its strain, at the bulk's r²SCAN+rVV10 lattice constants. Its lowest two layers are held, as is the underside's ending of H. The top's reconstruction and cover were chosen, and weren't tested against others. The dopant was relaxed from the lattice's sites. No other form, such as an interstitial, was searched for. For this record DFT relaxed all but the 32 held atoms of the slab's 128 (SnGe₁₁₁H₁₆), in a periodic cell of 10.97 by 10.97 Å at 90° (1.20 nm²) that is 32.5 Å high.", "dft": "Plane-wave PAW DFT in our DFT code, with a cutoff of 510 eV (around which the plane waves fade out), a 2×2 mesh of k-points shifted from Γ by 0.5 and 0.5 of a step, Gaussian smearing of 0.02 eV and a dipole correction. Structures were converged on r²SCAN+rVV10's own forces, to 0.03 eV/Å unless a doubt says otherwise, by our optimiser, in which a learned potential only chooses the next point. Each energy is then a single point with a search for lower electronic states, magnetic ones included. The values in HSE06-D3(BJ), rev-vdW-DF2 and RPBE are such single points on r²SCAN+rVV10's structures, and not those methods' own minima or saddles. RPBE has no dispersion term, so can put a state that dispersion binds, as it does a large adsorbed molecule, far too high.", "search": "Each slab was relaxed by DFT from the built lattice, with no search for rebuilt forms, so a lower form may exist."}, "known_errors": ["This sort of step missed our check against measurements. Against 6 measured segregation enthalpies on Si(001) and Ge(001), r²SCAN+rVV10 was off by 0.29 eV on average (53% of their mean size), and too low in 4. On the same structures the error was 0.30 eV (53%) in HSE06-D3(BJ), 0.26 eV (47%) in rev-vdW-DF2, 0.28 eV (51%) in RPBE. Of 9 differences over 0.3 eV between those cases, r²SCAN+rVV10 had the right sign in 8, and was off by 0.39 eV (72%) on average. The references are all one laboratory's, from growth that may not have reached equilibrium, and no compound was checked.", "On our structures, mostly of non-metals, VASP's single points repeated 133 of r²SCAN+rVV10's barriers to 0.008 eV on average (1% of their mean size), and 159 reaction energies to 0.012 eV (1%). A finer k-mesh moved such values by under 0.01 eV on average (under 1%), and by 0.17 eV at most.", "Segregation energies can depend more on the k-mesh than that average, where the dopant gives a carrier. A dopant can also give its carrier to the surface's own states, and its energy then needn't have levelled off by the deep reference's layer.", "Energies are electronic ones, extrapolated to no smearing, with no zero-point, thermal or entropy terms and no spin–orbit coupling. They hold for this slab and coverage, and the slab's size wasn't varied for this case."], "doubts": ["Some of these results are doubtful; see the notes after them."], "values": [{"quantity": "segregation energy to the top atomic layer", "definition": "The neutral slab's energy with the Sn atom there, less that with it in the ninth atomic layer, so it's negative where the shallower site is favoured. There is one Sn atom to 120 Å² of the face, so neither state is the dilute bulk's.", "eV": {"r²SCAN+rVV10": -0.62, "HSE06-D3(BJ)": -0.56, "rev-vdW-DF2": -0.62, "RPBE": -0.63}, "agreement": "The slab's 3 methods with dispersion agree on the sign, and span 0.06 eV, or 10% of r²SCAN+rVV10's value. RPBE, without dispersion, has the same sign as r²SCAN+rVV10."}, {"quantity": "segregation energy to the second atomic layer", "definition": "As for the value before, at this site.", "eV": {"r²SCAN+rVV10": -0.28, "HSE06-D3(BJ)": -0.2, "rev-vdW-DF2": -0.3, "RPBE": -0.3}, "agreement": "The slab's 3 methods with dispersion agree on the sign, and span 0.10 eV, or 36% of r²SCAN+rVV10's value. RPBE, without dispersion, has the same sign as r²SCAN+rVV10."}, {"quantity": "segregation energy to the third atomic layer (between the dimer rows)", "definition": "As for the value before, at this site.", "eV": {"r²SCAN+rVV10": -0.24, "HSE06-D3(BJ)": -0.2, "rev-vdW-DF2": -0.22, "RPBE": -0.23}, "agreement": "The slab's 3 methods with dispersion agree on the sign, and span 0.04 eV, or 17% of r²SCAN+rVV10's value. RPBE, without dispersion, has the same sign as r²SCAN+rVV10."}, {"quantity": "segregation energy to the third atomic layer (under a dimer row)", "definition": "As for the value before, at this site.", "eV": {"r²SCAN+rVV10": -0.21, "HSE06-D3(BJ)": -0.1, "rev-vdW-DF2": -0.22, "RPBE": -0.23}, "agreement": "The slab's 3 methods with dispersion agree on the sign, and span 0.12 eV, or 57% of r²SCAN+rVV10's value. RPBE, without dispersion, has the same sign as r²SCAN+rVV10."}, {"quantity": "segregation energy to the fourth atomic layer (between the dimer rows)", "definition": "As for the value before, at this site.", "eV": {"r²SCAN+rVV10": -0.14, "HSE06-D3(BJ)": -0.14, "rev-vdW-DF2": -0.1, "RPBE": -0.11}, "agreement": "The slab's 3 methods with dispersion agree on the sign, and span 0.04 eV, or 29% of r²SCAN+rVV10's value. RPBE, without dispersion, has the same sign as r²SCAN+rVV10."}, {"quantity": "segregation energy to the fourth atomic layer (under a dimer row)", "definition": "As for the value before, at this site.", "eV": {"r²SCAN+rVV10": 0.01, "HSE06-D3(BJ)": 0.1, "rev-vdW-DF2": -0.06, "RPBE": -0.06}, "agreement": "The slab's 3 methods with dispersion disagree on the sign, and span 0.16 eV."}, {"quantity": "segregation energy to the sixth atomic layer", "definition": "As for the value before, at this site.", "eV": {"r²SCAN+rVV10": -0.04, "HSE06-D3(BJ)": 0.01, "rev-vdW-DF2": -0.07, "RPBE": -0.06}, "agreement": "The slab's 3 methods with dispersion lie on both sides of zero, and span 0.08 eV. RPBE, without dispersion, has the same sign as r²SCAN+rVV10."}], "states": {"about": "All of these are r²SCAN+rVV10's, unless a key names another method. An atom's number is its place in the cell, and a bonded neighbour is any atom within about 1.3 times the sum of the covalent radii, which at a saddle can be a mere contact. Bader's charges are left out where their basins were doubtful, and on a slab with covalent bonds between like atoms, where their signs can mislead. Löwdin's are on another scale, and are too positive by the electrons that their orbitals miss, as their mean shows. A slab's gap and edges are those of the whole thin slab at its k-points, surface states and underside included, so they aren't the material's own. Those points omit Γ, so they can overstate even the slab's gap, and serve only to compare states. The dipole is the whole cell's, and is positive where its positive end is on top.", "each": [{"state": "Sn in the top atomic layer", "formula": "SnGe₁₁₁H₁₆", "forms_relaxed_by_dft": 2, "bonded_neighbours_Å": {"Sn6": "Ge13 2.70, Ge12 2.70, Ge8 2.73"}, "loewdin_charges_e": {"Sn6": 0.1, "mean of all atoms": 0.03}, "gap_eV": {"r²SCAN+rVV10": 0.21, "HSE06-D3(BJ)": 0.5}, "band_edges_from_the_vacuum_eV": {"r²SCAN+rVV10": {"highest_filled": -4.5, "lowest_empty": -4.29}, "HSE06-D3(BJ)": {"highest_filled": -4.54, "lowest_empty": -4.04}}, "dipole_e_Å": -0.06, "positions_Å": "Sn6 5.90 5.75 26.33; Ge8 7.65 7.55 25.28; Ge12 6.90 4.19 24.37; Ge13 4.27 6.75 24.43"}, {"state": "Sn in the second atomic layer", "formula": "SnGe₁₁₁H₁₆", "forms_relaxed_by_dft": 4, "bonded_neighbours_Å": {"Sn12": "Ge6 2.57, Ge20 2.61, Ge4 2.65, Ge22 2.71"}, "loewdin_charges_e": {"Sn12": 0.26, "mean of all atoms": 0.03}, "gap_eV": {"r²SCAN+rVV10": 0.27, "HSE06-D3(BJ)": 0.57}, "band_edges_from_the_vacuum_eV": {"r²SCAN+rVV10": {"highest_filled": -4.56, "lowest_empty": -4.28}, "HSE06-D3(BJ)": {"highest_filled": -4.6, "lowest_empty": -4.04}}, "dipole_e_Å": -0.08, "positions_Å": "Ge4 8.97 2.92 26.26; Ge6 6.29 6.19 25.30; Sn12 7.05 3.82 24.67; Ge20 5.44 2.64 22.99; Ge22 8.15 5.52 22.86"}, {"state": "Sn in the third atomic layer (between the dimer rows)", "formula": "SnGe₁₁₁H₁₆", "forms_relaxed_by_dft": 2, "bonded_neighbours_Å": {"Sn20": "Ge9 2.59, Ge12 2.59, Ge26 2.59, Ge27 2.59"}, "loewdin_charges_e": {"Sn20": 0.28, "mean of all atoms": 0.03}, "gap_eV": {"r²SCAN+rVV10": 0.21, "HSE06-D3(BJ)": 0.5}, "band_edges_from_the_vacuum_eV": {"r²SCAN+rVV10": {"highest_filled": -4.52, "lowest_empty": -4.31}, "HSE06-D3(BJ)": {"highest_filled": -4.57, "lowest_empty": -4.06}}, "dipole_e_Å": -0.07, "positions_Å": "Ge9 3.85 1.41 24.60; Ge12 7.13 4.07 24.61; Sn20 5.49 2.74 23.12; Ge26 6.89 1.29 21.48; Ge27 4.09 4.19 21.48"}, {"state": "Sn in the third atomic layer (under a dimer row)", "formula": "SnGe₁₁₁H₁₆", "forms_relaxed_by_dft": 2, "bonded_neighbours_Å": {"Sn22": "Ge30 2.59, Ge28 2.59, Ge14 2.69, Ge12 2.70, Ge6 3.07, Ge5 3.11"}, "loewdin_charges_e": {"Sn22": 0.27, "mean of all atoms": 0.03}, "gap_eV": {"r²SCAN+rVV10": 0.33, "HSE06-D3(BJ)": 0.64}, "band_edges_from_the_vacuum_eV": {"r²SCAN+rVV10": {"highest_filled": -4.56, "lowest_empty": -4.24}, "HSE06-D3(BJ)": {"highest_filled": -4.63, "lowest_empty": -3.99}}, "dipole_e_Å": -0.1, "positions_Å": "Ge5 10.26 4.89 25.27; Ge6 6.22 6.07 25.26; Ge12 6.93 3.86 24.71; Ge14 9.55 7.10 24.70; Sn22 8.22 5.49 23.00; Ge28 9.60 4.05 21.34; Ge30 6.85 6.94 21.33"}, {"state": "Sn in the fourth atomic layer (between the dimer rows)", "formula": "SnGe₁₁₁H₁₆", "forms_relaxed_by_dft": 2, "bonded_neighbours_Å": {"Sn27": "Ge38 2.57, Ge21 2.57, Ge20 2.58, Ge35 2.58"}, "loewdin_charges_e": {"Sn27": 0.27, "mean of all atoms": 0.03}, "gap_eV": {"r²SCAN+rVV10": 0.12, "HSE06-D3(BJ)": 0.44}, "band_edges_from_the_vacuum_eV": {"r²SCAN+rVV10": {"highest_filled": -4.49, "lowest_empty": -4.37}, "HSE06-D3(BJ)": {"highest_filled": -4.55, "lowest_empty": -4.12}}, "dipole_e_Å": -0.06, "positions_Å": "Ge20 5.56 2.66 23.15; Ge21 2.67 5.55 23.16; Sn27 4.15 4.14 21.59; Ge35 2.74 2.73 19.96; Ge38 5.54 5.54 19.93"}, {"state": "Sn in the fourth atomic layer (under a dimer row)", "formula": "SnGe₁₁₁H₁₆", "forms_relaxed_by_dft": 2, "bonded_neighbours_Å": {"Sn30": "Ge40 2.55, Ge38 2.57, Ge22 2.57, Ge24 2.59"}, "loewdin_charges_e": {"Sn30": 0.27, "mean of all atoms": 0.03}, "gap_eV": {"r²SCAN+rVV10": 0.38, "HSE06-D3(BJ)": 0.64}, "band_edges_from_the_vacuum_eV": {"r²SCAN+rVV10": {"highest_filled": -4.64, "lowest_empty": -4.26}, "HSE06-D3(BJ)": {"highest_filled": -4.67, "lowest_empty": -4.03}}, "dipole_e_Å": -0.13, "positions_Å": "Ge22 8.21 5.43 22.96; Ge24 5.33 8.44 22.99; Sn30 6.83 6.99 21.45; Ge38 5.42 5.43 19.98; Ge40 8.38 8.35 19.96"}, {"state": "Sn in the sixth atomic layer", "formula": "SnGe₁₁₁H₁₆", "forms_relaxed_by_dft": 2, "bonded_neighbours_Å": {"Sn44": "Ge52 2.56, Ge36 2.56, Ge38 2.56, Ge54 2.56"}, "loewdin_charges_e": {"Sn44": 0.26, "mean of all atoms": 0.03}, "gap_eV": {"r²SCAN+rVV10": 0.25, "HSE06-D3(BJ)": 0.52}, "band_edges_from_the_vacuum_eV": {"r²SCAN+rVV10": {"highest_filled": -4.58, "lowest_empty": -4.32}, "HSE06-D3(BJ)": {"highest_filled": -4.6, "lowest_empty": -4.08}}, "dipole_e_Å": -0.11, "positions_Å": "Ge36 8.26 2.59 20.14; Ge38 5.40 5.56 20.13; Sn44 6.85 4.09 18.62; Ge52 5.42 2.69 17.03; Ge54 8.31 5.55 17.10"}, {"state": "Sn in the ninth atomic layer", "formula": "SnGe₁₁₁H₁₆", "forms_relaxed_by_dft": 2, "bonded_neighbours_Å": {"Sn70": "Ge59 2.55, Ge76 2.55, Ge77 2.55, Ge62 2.56"}, "loewdin_charges_e": {"Sn70": 0.26, "mean of all atoms": 0.03}, "gap_eV": {"r²SCAN+rVV10": 0.14, "HSE06-D3(BJ)": 0.44}, "band_edges_from_the_vacuum_eV": {"r²SCAN+rVV10": {"highest_filled": -4.51, "lowest_empty": -4.37}, "HSE06-D3(BJ)": {"highest_filled": -4.56, "lowest_empty": -4.12}}, "dipole_e_Å": -0.08, "positions_Å": "Ge59 4.04 4.05 15.77; Ge62 6.94 6.94 15.82; Sn70 5.50 5.50 14.27; Ge76 6.93 4.05 12.73; Ge77 4.05 6.93 12.73"}]}, "notes_on_the_results": {"doubts": ["The slab is bonded otherwise in the state “Sn in the third atomic layer (under a dimer row)” than in “Sn in the ninth atomic layer” (Ge5–Sn22 and Ge6–Sn22 formed), so the energy between them includes that rebuilding.", "The slab is bonded otherwise in the state “Sn in the fourth atomic layer (under a dimer row)” than in “Sn in the ninth atomic layer” (Ge2–Ge24 formed), so the energy between them includes that rebuilding."]}, "run_times": ["r²SCAN+rVV10 relaxation in our DFT code, with the learned potential PET-MAD choosing the steps, 18 runs (128 atoms): 192 to 1,031 s each on 16 vCPUs (AMD EPYC, Intel Xeon).", "r²SCAN+rVV10 single point in our DFT code, with a search for lower electronic states, 18 runs (128 atoms): 332 to 2,339 s each on 16 vCPUs (AMD EPYC, AMD EPYC 9755, Intel Xeon).", "rev-vdW-DF2 single point in our DFT code, with a search for lower electronic states, 8 runs (128 atoms): 270 to 1,216 s each on 16 vCPUs (AMD EPYC, AMD EPYC 9755, Intel Xeon).", "RPBE single point in our DFT code, with a search for lower electronic states, 8 runs (128 atoms): 211 to 604 s each on 16 vCPUs (AMD EPYC, AMD EPYC 9755, Intel Xeon, Intel Xeon 6975P-C).", "HSE06-D3(BJ) single point in our DFT code, with a search for lower electronic states, 8 runs (128 atoms): 34 to 57 s each on one H100."]}